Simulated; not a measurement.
{"formula": "Fr2LiMoBr6", "space_group": "Fm-3m", "property": "magnetic ground state among collinear orders", "method": {"name": "r²SCAN+U+rVV10 (U = 2.7 eV on Mo)", "program": "dft", "known_error": "On oxides and halides with a U in our tests, it told rightly whether a magnet has a net moment or is an antiferromagnet in 158 of 184, missed measured ordered moments by 0.3 μB on average, and gave an order to 10 of 11 that really have none."}, "notes": ["The moments are spins alone, and a site's is that within a sphere whose radius is about 0.4 of its atom's shortest bond. That holds only a third to three quarters of a 4d or 5d ion's spin.", "The values with spin–orbit coupling rest on a further run, with no atom moved and the spins started along c. All the others leave it out.", "Nearly all the compounds of Fr from which the hull is built are copies of like elements' compounds, so a missing competing phase is likelier than usual."], "caution": "Some of these results are doubtful; see the notes after them.", "structure": {"cell": {"a": 10.792}, "sites": [["Fr", "8c", 0.25, 0.25, 0.25], ["Li", "4a", 0, 0, 0], ["Mo", "4b", 0.5, 0.5, 0.5], ["Br", "24e", 0.2561, 0, 0]], "relaxed_in": "r²SCAN+U+rVV10 (U = 2.7 eV on Mo)", "starting_structure": "a guess, made by putting other elements into another crystal's structure, with its cell estimated from like compounds, by learned potentials and a fit to DFT's volumes"}, "values": {"magnetic_order": "antiferromagnetic", "kind_of_order_is_decided_in_this_method": true, "net_moment_μB_per_formula_unit": 0.0, "site_moments_μB": {"Mo": [2.33, -2.33]}, "with_spin_orbit": {"sizes_of_spin_moments_μB": {"Mo": 2.32}}, "without_it_on_the_same_k_points": {"sizes_of_spin_moments_μB": {"Mo": 2.33}}, "list_of_orders": [{"order": "the ground state's order (spins opposed in 2/3 of the Mo–Mo pairs at 7.63 Å)", "energy_meV_per_magnetic_atom": -2.9}, {"order": "spins opposed in half of the Mo–Mo pairs at 7.63 Å", "energy_meV_per_magnetic_atom": -2.2}, {"order": "parallel spins", "energy_meV_per_magnetic_atom": 0}, {"order": "no moments", "energy_meV_per_magnetic_atom": 3315}]}, "ground_state": {"method": "r²SCAN+U+rVV10", "program": "dft", "energy_above_hull_meV_per_atom": 4}, "notes_on_the_results": {"notes": ["By their coarse meshes of k-points, the list's energies can be several meV off.", "Spins are opposed in 2/3 of the Mo–Mo pairs at 7.63 Å and in none at 10.79 Å. The spins form alternating (100) layers, 5.4 Å apart. With its spins parallel, the net moment is 3.00 μB per formula unit, which counts the spin outside the spheres too.", "This is the lowest state found from four collinear starts. The list's distances and energies, per Mo, are from rougher runs with fewer k-points, on the structure relaxed from parallel spins. With the full k-points, and relaxed only where that promised a gain, this state lies 2.9 meV per Mo below parallel spins. Relaxing this order promised next to no gain, so its structure is the one to which the parallel start relaxed. In the list, the state at +3315 is a metal.", "The gap in r²SCAN+U+rVV10 may be too narrow, but a U on Mo or W can also open a gap in a crystal that is really a metal."]}}